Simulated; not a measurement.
{"formula": "Ru2P", "space_group": "Pnma", "property": "Mössbauer parameters", "of": {"nucleus": "99Ru"}, "method": {"name": "r²SCAN", "program": "dft", "known_error": "In our tests its isomer shifts missed 11 measured ones by 0.06 mm/s on average, of a range of 1.9."}, "notes": ["The parameters are for atoms at rest. Velocities are for the γ ray of 89.4 keV. The coupling is eQVzz, for the excited level's tabulated quadrupole moment Q of +231 mb (Stone, IAEA, INDC(NDS)-0833, 2021). A site's number counts its element's sites in the structure's order.", "The isomer shift is against Ru metal, from the density at the nucleus by a straight line that is fitted to the measured shifts of 11 sites. Four of those are complex ions, which we calculated in salts of our own choice. We haven't compared this nucleus's calculated couplings with measured ones.", "Where the asymmetry is near 1, the signs and Vzz's axis say little."], "caution": "The crystal's structure or ground state is in some doubt; see the notes after the results.", "structure": {"cell": {"a": 5.842, "b": 3.86, "c": 6.992}, "sites": [["Ru", "4c", 0.0133, 0.25, 0.1503], ["Ru", "4c", 0.1387, 0.25, 0.5788], ["P", "4c", 0.2502, 0.25, 0.8891]], "relaxed_in": "r²SCAN", "starting_structure": "a measured one from the Crystallography Open Database"}, "values": {"sites": {"Ru1": {"isomer_shift_mm_per_s": -0.62, "quadrupole_coupling_mm_per_s": 0.43, "Vzz_1e21_V_per_m2": 5.53, "asymmetry": 0.96, "Vzz_axis": "at 75° to its shortest bond (to P)"}, "Ru2": {"isomer_shift_mm_per_s": -0.37, "quadrupole_coupling_mm_per_s": -0.13, "Vzz_1e21_V_per_m2": -1.7, "asymmetry": 0.95, "Vzz_axis": "towards a neighbouring P"}}, "mean_isomer_shift_mm_per_s": -0.49}, "ground_state": {"method": "r²SCAN", "program": "dft", "energy_above_hull_meV_per_atom": 21, "magnetic_order": "none"}, "notes_on_the_results": {"notes": ["By Löwdin's projections, Ru1's d orbitals hold 7.41 electrons, and dxy + dx²−y² − (dxz + dyz)/2 − dz² is +0.04, with z along the axis of Vzz; Ru2's d orbitals hold 7.42 electrons, and dxy + dx²−y² − (dxz + dyz)/2 − dz² is +0.03, with z along the axis of Vzz. These counts move charge from anions to cations, so they compare only between sites with like neighbours, and to about 0.03 electron. A positive imbalance makes Vzz more positive, but uneven p orbitals, which aren't counted, often outweigh it.", "The remaining notes are on the crystal's structure and ground state.", "Learned potentials relaxed some other structures of this formula and put them higher, and DFT didn't calculate them, so one may still be lower."]}, "run_times": {"this_property": ["r²SCAN single point with electric field gradients (12 atoms, 1,152 k-points): 9 s on 16 vCPUs (AMD EPYC).", "r²SCAN single point with electric field gradients (12 atoms, 540 k-points): 21 s on 4 vCPUs (AMD EPYC).", "r²SCAN single point (12 atoms, 540 k-points): 29 s on 4 vCPUs (AMD EPYC).", "Together these used 5.7 vCPU-minutes."]}}